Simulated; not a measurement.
{"formula": "Na2LiNpI6", "space_group": "R3", "property": "magnetic ground state among collinear orders", "method": {"name": "r²SCAN+rVV10", "program": "dft", "known_error": "On compounds of Ce, Yb and the actinides in our tests, it told rightly whether a magnet has a net moment or is an antiferromagnet in 29 of 41, and gave moments to 30 of 43 that have no magnetic order."}, "notes": ["The moments are spins alone, and a site's is that within a sphere whose radius is about 0.4 of its atom's shortest bond.", "The values with spin–orbit coupling rest on a further run, with no atom moved and the spins started along c. All the others leave it out. A small change in an actinide's spin doesn't show that the coupling matters little.", "A partly filled 5f shell has several states in r²SCAN, and a calculation can end in one that is up to 0.1 eV per atom above the lowest, with another gap and another ranking of the magnetic orders.", "The moments on neptunium are the spins alone, without the orbital moment, which opposes the spin and is usually as large or larger. The real moments on neptunium, and their order, may be quite different, or they may vanish.", "r²SCAN puts the filled 5f levels of neptunium too high and the empty ones too low, so the real gap may be much wider than r²SCAN's, as it was by 1.5 to 2 eV in our tests of three dioxides."], "caution": "Some of these results are doubtful; see the notes after them.", "values": {"magnetic_order": "ferromagnetic", "kind_of_order_is_decided_in_this_method": false, "net_moment_μB_per_formula_unit": 4.0, "magnetisation_T": 0.13, "site_moments_μB": {"Np": 3.85}, "with_spin_orbit": {"sizes_of_spin_moments_μB": {"Np": 3.72}, "net_spin_moment_μB_per_formula_unit": 3.89}, "without_it_on_the_same_k_points": {"sizes_of_spin_moments_μB": {"Np": 3.85}, "net_spin_moment_μB_per_formula_unit": 4.0}, "list_of_orders": [{"order": "parallel spins", "energy_meV_per_magnetic_atom": 0}, {"order": "spins opposed in 2/3 of the Np–Np pairs at 7.74 Å and 1/3 at 8.42 Å", "energy_meV_per_magnetic_atom": 0.1}, {"order": "spins opposed in 2/3 of the Np–Np pairs at 7.74 Å and 2/3 at 8.42 Å", "energy_meV_per_magnetic_atom": 0.3}, {"order": "spins opposed in none of the Np–Np pairs at 7.74 Å and all at 8.42 Å", "energy_meV_per_magnetic_atom": 0.7}]}, "structure": {"cell": {"a": 7.741, "c": 21.422}, "sites": [["Na", "3a", 0, 0, 0], ["Na", "3a", 0, 0, 0.497], ["Li", "3a", 0, 0, 0.1896], ["Np", "3a", 0, 0, 0.6838], ["I", "9b", 0.0221, 0.6844, 0.261], ["I", "9b", 0.0314, 0.345, 0.7657]], "relaxed_in": "r²SCAN+rVV10", "starting_structure": "a calculated one from the Alexandria database"}, "ground_state": {"method": "r²SCAN+rVV10", "program": "dft", "energy_above_hull_meV_per_atom": 37}, "notes_on_the_results": {"notes": ["By their coarse meshes of k-points, the list's energies can be several meV off.", "The magnetic order is undecided, since the lowest states are too close to rank with confidence. One of them has opposed spins and no net moment, and the values are for another. The spins lie 7.7 Å or more apart and hardly couple, so they would be paramagnetic at all but the lowest temperatures.", "This is the lowest state found from four collinear starts. The list's distances and energies, per Np, are from rougher runs with fewer k-points, on the structure relaxed from parallel spins. With the full k-points, and relaxed only where that promised a gain, the best other state lies 0.1 meV per Np higher. In the rougher runs, an opposed order at +0.7 meV per Np has a gap in r²SCAN+rVV10 that is 0.10 eV wider than parallel spins'."]}}